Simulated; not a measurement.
{"formula": "SrLaSbTe", "space_group": "R3m", "property": "point defect", "of": {"defect": "Sb vacancy"}, "method": {"name": "HSE06 supercell at one k-point, with the atoms held where r²SCAN+rVV10 left them after a search in PBEsol, and corrected for its size", "program": "VASP 6.6.1, with our DFT code for the band gap and the permittivities, and pydefect 0.10.1 for the correction", "known_error": "Seven anion vacancies' levels were 0.5 eV from measured ones on average."}, "notes": ["Charges from +3 to +1 were calculated, in a supercell of 48 atoms whose images lie 12.4 Å apart. There, at one mean-value k-point, away from Γ, VASP relaxed seven defect structures with PBEsol, and then, with r²SCAN+rVV10, the best at each charge that the defect held. A relaxation stops, often at its first step in the second functional, once it is predicted to gain under 4 meV more in the first or 8 meV in the second, and that gain is counted. One that runs out of steps may have up to 50 meV left. The size correction (after Kumagai and Oba) uses a static permittivity of 14.7 to 19.0 by axis.", "The remaining notes are on the crystal's structure and ground state.", "Without spin–orbit coupling, a narrow gap in r²SCAN+rVV10 of a compound of Sb, Te, Hg or Tl can be too wide as well as too narrow.", "With spin–orbit coupling a gap in r²SCAN+rVV10 is usually too narrow, so it needn't be nearer the real one than the gap without."], "caution": "Some of these results are doubtful; see the notes after them.", "values": {"host_band_gap_eV": 0.91, "stable_charges": null, "transition_levels": [{"charges": "+3/+2", "above_valence_band_eV": 0.23, "below_conduction_band_eV": 0.68}, {"charges": "+2/0", "above_valence_band_eV": null, "below_conduction_band_eV": null}]}, "structure": {"cell": {"a": 4.674, "c": 22.954}, "sites": [["Sr", "3a", 0, 0, 0], ["La", "3a", 0, 0, 0.4928], ["Sb", "3a", 0, 0, 0.7514], ["Te", "3a", 0, 0, 0.2448]], "relaxed_in": "r²SCAN+rVV10", "starting_structure": "a calculated one from the Alexandria database"}, "ground_state": {"method": "r²SCAN+rVV10", "program": "our DFT code", "energy_above_hull_meV_per_atom": 66, "magnetic_order": "none"}, "notes_on_the_results": {"notes": ["VASP then ran HSE06 on three of the defect's structures and on the perfect cell, with the atoms held. Those are the states that were stable in r²SCAN or might become so, and the hybrid hasn't tested any other charge. The valence-band top is the perfect cell's highest level, moved by r²SCAN's step from its k-point to the true top, and the gap of 0.9 eV is HSE06's by our DFT code. These values leave out spin–orbit coupling, which narrows the ground state's gap by 0.20 eV.", "A carrier that is widely spread in r²SCAN isn't shown to be localised in the hybrid. In so small a cell its exchange with itself and the size correction then make its level too deep, so that isn't settled.", "As the Fermi level rises through the gap, the defect's charge seems to go from +3 to +2, then 0. (+3/+2) lies 0.23 eV above the valence-band top and 0.68 eV below the conduction-band bottom. (+2/0) isn't settled, and came out 0.90 eV above the valence-band top and 0.01 eV below the conduction-band bottom. It takes more than one electron at once, but there the charge +1 lies 0.00 eV higher, so near that a negative U isn't shown. No negative state was found to be stable in the gap.", "Counting from the valence-band top, the study from r²SCAN+rVV10's energies, in the same gap, has (+3/+2) at 0.07 eV; (+2/+1) at 0.85 eV; (+1/0) shallow, about 0.014 eV from the conduction-band bottom by a hydrogen-like model.", "At a charge of +3, its 3 nearest La (at first 3.20 Å away) move about 0.3 Å outwards, and its 3 nearest Sr (at first 3.33 Å away) move about 0.2 Å outwards. At a charge of +2, with one unpaired electron and 65% of the atoms' spin on three La, its 3 nearest La (at first 3.20 Å away) move about 0.15 Å outwards, and its 3 nearest Sr (at first 3.33 Å away) move about 0.1 Å outwards. At a charge of +1, its 3 nearest La (at first 3.20 Å away) move by under 0.05 Å on average, and its 3 nearest Sr (at first 3.33 Å away) move about 0.05 Å inwards.", "Much of the conduction-band bottom lies on La, whose 4f levels r²SCAN+rVV10 misplaces, so the defect's levels are less sure than usual. No run was made at a charge of 0, so a deeper state there isn't ruled out. No run was made at a negative charge, since the search stops where PBEsol shows no level of the defect's own for more electrons, so such a state isn't ruled out. That near the valence-band top, and at so high a charge, (+3/+2) may not lie in the gap at all, given the error of the correction for the cell's size.", "The study in r²SCAN has these doubts, which the hybrid hasn't tested. With the Fermi level at the valence-band top, Te on Sb's site and a distant vacancy of Te together cost 0.7 eV less, so there this vacancy may turn into such a pair."]}, "run_times": {"this_property": ["Our DFT code, r²SCAN single point, 2 runs (4 atoms): 5 s (64 k-points) and 9 s (256 k-points) on 4 vCPUs (AMD EPYC).", "Our DFT code, r²SCAN single point with band energies, 3 runs (4 atoms): from 6 s (108 k-points, bands at 4 k-points) to 13 s (196 k-points, bands at 98 k-points) on 4 vCPUs (AMD EPYC), summing to 27 s.", "Our DFT code, HSE06 single point (4 atoms, 108 k-points): 15 s on 16 vCPUs (AMD EPYC).", "Our DFT code, r²SCAN DFPT Γ-point phonons, permittivity and Born charges with their ground state (4 atoms, 196 k-points, further k-points of its own for the field's response): 38 s on 16 vCPUs (AMD EPYC).", "pydefect, finite-size charge corrections, 13 runs: 2 to 3 s each on 4 vCPUs, summing to 32 s.", "Its runs, timed or not, include those on the perfect crystal, and the semilocal search for the defect's structures."]}}